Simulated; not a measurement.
{"formula": "K6SnI8", "space_group": "Fm-3m", "property": "relaxed structure and formation energy", "method": {"name": "r²SCAN+rVV10", "program": "our DFT code"}, "notes": ["A learned potential took the relaxation's first steps, and DFT finished it. No distortion of lower symmetry was looked for, except any that an order of spins or orbitals brings, so the crystal may be unstable against one.", "The values with spin–orbit coupling rest on a further run, with no atom moved. All the others leave it out. In our tests on six compounds, our DFT code and VASP differed by 0.01 eV per atom on average in the coupling's effect on the formation energy.", "The hull is built from a list of measured and predicted phases of these elements, in the same method. Most of those were relaxed by a learned potential and then loosely by DFT, which in a few left the potential's cell as it was.", "A label such as I1 counts that element's sites, in the structure's order.", "The formation energy is relative to bcc K, grey Sn and solid I₂.", "Our list of phases has no other structure of this formula, so none was compared.", "The gap of a halide in r²SCAN+rVV10 is typically 25 to 35% too narrow, by our tests.", "With spin–orbit coupling a gap in r²SCAN+rVV10 is usually too narrow, so it needn't be nearer the real one than the gap without."], "structure": {"cell": {"a": 13.922}, "sites": [["K", "24d", 0, 0.25, 0.25], ["Sn", "4a", 0, 0, 0], ["I", "8c", 0.25, 0.25, 0.25], ["I", "24e", 0.2308, 0, 0]], "relaxed_in": "r²SCAN+rVV10", "before_relaxation": {"source": "a guess, made by putting other elements into another crystal's structure, and relaxing or resizing it with learned potentials", "space_group": "Fm-3m", "cell": {"a": 14.072}, "sites": [["K", "24d", 0, 0.25, 0.25], ["Sn", "4a", 0, 0, 0], ["I", "8c", 0.25, 0.25, 0.25], ["I", "24e", 0.2291, 0, 0]]}}, "values": {"formation_energy_eV_per_atom": -1.452, "energy_above_hull_meV_per_atom": 9, "cohesive_energy_eV_per_atom": 2.83, "band_gap_eV": 3.22, "gap_is_direct": false, "least_direct_gap_eV": 3.33, "density_g_per_cm3": 3.37, "volume_Å3_per_atom": 44.97, "magnetic_order": "none", "formation_energy_with_spin_orbit_eV_per_atom": -1.437, "band_gap_with_spin_orbit_eV": 3.09, "least_direct_gap_with_spin_orbit_eV": 3.19, "dimensions_of_bonding": 3, "is_polar": false, "nearest_neighbours_Å": {"Sn–I": 3.21, "K–I": 3.48}, "neighbours": {"K": "6 I (2 at 3.48 and 4 at 3.49 Å) [KI₆ octahedron, angles 81 to 99°]", "Sn": "6 I at 3.21 Å [SnI₆ octahedron]", "I1": "6 K at 3.48 Å", "I2": "1 Sn at 3.21 Å and 4 K at 3.49 Å"}, "lowest_mixture_of_other_formulas": [{"formula": "KI", "space_group": "Fm-3m", "share_of_atoms": 0.667, "formation_energy_eV_per_atom": -1.693, "structure_is_from": "the Materials Project"}, {"formula": "KSnI3", "space_group": "Pnma", "share_of_atoms": 0.333, "formation_energy_eV_per_atom": -0.997, "structure_is_from": "the Materials Project"}], "energy_above_that_mixture_meV_per_atom": 9}, "notes_on_the_results": {"notes": ["The relaxed crystal is itself among the listed phases, one built by analogy with a form of Na₆SnI₈.", "No moments survive from a start with parallel spins.", "The band gap is indirect, from X to L. The least direct gap lies at L."], "on_the_method": {"known_error": "On compounds with a large volume per atom in our tests, it missed measured formation enthalpies by 0.06 eV per atom and volumes by 1.7% on average. Its competing phases and elements may have used any of our builds. Put on one zero, their energies agreed within 0.13 meV per atom in nine of ten, but about one magnetic run in fifty ended in another state."}}, "run_times": {"relaxation_and_ground_state": ["The learned potential PET-MAD, first guess at the structure, which DFT may not use (15 atoms): 10 s on 4 vCPUs (AMD EPYC).", "Our DFT code, r²SCAN+rVV10 single point, 2 runs (15 atoms): 11 s (2×2×2 k-mesh) and 23 s (16 k-points, spin-polarised) on 4 vCPUs (Intel Xeon).", "Our DFT code, r²SCAN+rVV10 relaxation (15 atoms, 16 k-points, 5 steps): 16 s on 4 vCPUs (Intel Xeon).", "Our DFT code, r²SCAN+rVV10 relaxation (15 atoms, 4×4×4 k-mesh, 2 steps): 9 s on 16 vCPUs (Intel Xeon).", "Our DFT code, r²SCAN+rVV10 single point with band energies, 2 runs (15 atoms, 16 k-points): 8 s (bands at 22 k-points) and 14 s (bands at 21 k-points) on 16 vCPUs (Intel Xeon).", "Our DFT code, r²SCAN+rVV10+SOC single point with band energies, 2 runs (15 atoms, 2×2×2 k-mesh): 16 s (with a search for the band edges over many further k-points) and 28 s (bands at 9 k-points) on 16 vCPUs (Intel Xeon).", "Together these used 24 vCPU-minutes."]}}